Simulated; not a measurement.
{"formula": "Zn4SeS3", "space_group": "P-43m", "property": "pair of antisites", "of": {"defect": "S and Se on each other's sites", "charge": 0}, "method": {"name": "r²SCAN supercell, relaxed in a fixed cell", "program": "dft", "known_error": "It wasn't checked against measurement; in seven tests a larger cell changed it by up to 0.34 eV, and may change it by more where the two atoms aren't neighbours or leave their sites."}, "notes": ["Two nearby atoms of unlike elements, from among S and Se, were exchanged in a supercell of 64 atoms that repeats every 10.9 Å, and all atoms were relaxed in the fixed cell.", "Only the neutral defect was calculated, though in a crystal with a gap a charged one may cost less.", "The remaining notes are on the crystal's structure and ground state.", "The gap in r²SCAN is typically 20 to 30% too narrow, by our tests."], "caution": "Some of these results are doubtful; see the notes after them.", "values": {"energy_to_exchange_two_nearby_atoms_eV": -0.03}, "structure": {"cell": {"a": 5.459}, "sites": [["Zn", "4e", 0.2563, 0.2563, 0.2563], ["Se", "1a", 0, 0, 0], ["S", "3c", 0, 0.5, 0.5]], "relaxed_in": "r²SCAN", "starting_structure": "an ordered model of a disordered alloy, made by putting other elements into a structure from the Materials Project or the Crystallography Open Database and relaxing it with the learned potential PET-OMat"}, "ground_state": {"method": "r²SCAN", "program": "dft", "energy_above_hull_meV_per_atom": 8, "magnetic_order": "none"}, "notes_on_the_results": {"notes": ["The pair is S–Se (3.86 Å), whose exchange takes −0.03 eV. Since that is below zero, the crystal is lower with some atoms exchanged than in this order.", "The mean distance to the atoms that were nearest to each site goes from 2.34 to 2.44 Å with Se on S's site (4 Zn) and from 2.42 to 2.33 Å with S on Se's site (4 Zn).", "The crystal's gap in r²SCAN is 2.40 eV, and the swap leaves no level deep in it, and no free electrons or holes.", "A learned potential (PET-OMat) gave DFT its first guess, and found no other low minimum by pushing the atoms around this pair, leaving aside any in which it goes back. The relaxation kept any symmetry that the pair has, which may be all that stops its atoms from going back."]}, "run_times": {"this_property": ["The learned potential PET-OMat, relaxations of a supercell with an antisite pair (64 atoms, 1 defect position): 17 s on 16 vCPUs (Intel Xeon).", "r²SCAN relaxation in a fixed cell, 2 runs (64 atoms, 4 k-points): 14 s (2 steps) and 19 s (4 steps) on 16 vCPUs (AMD EPYC).", "r²SCAN single point, 3 runs (64 atoms): from 26 s (4 k-points, spin-polarised) to 60 s (3×3×3 k-mesh) on 16 vCPUs (AMD EPYC), summing to 1.9 min.", "r²SCAN single point, 2 runs (8 atoms): 10 s (6×6×6 k-mesh) and 11 s (32 k-points) on 4 vCPUs.", "Together these used 45 vCPU-minutes.", "Its runs, timed or not, include those on the perfect crystal."]}}